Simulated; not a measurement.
{"material": "amorphous Hf₄₉Ta₂₃Mg₁₇Al₁₁ oxide", "nominal_atomic_percent": {"Al": 3.81, "Hf": 16.96, "Mg": 5.88, "O": 65.4, "Ta": 7.96}, "how_its_cells_were_made": "The learned potential PET-MAD-S 1.6 cooled 6 melts of about 101 atoms (starting temperature 4400 K) at 96 to 97 K/ps, with its pressure corrected to DFT's, to 45% of their starting temperature, and then to 300 K in a few ps. VASP, in r²SCAN+rVV10 without spin, then relaxed each glass's atoms and volume at 0 K. Springs kept the hot anions from pairing. So fast a quench leaves more disorder than a real glass has, and the composition may really crystallise or unmix.", "cell": "Number 2 of 6. One cell's values scatter about the glass's.", "atoms_in_the_cell": {"Al": 4, "Hf": 17, "Mg": 6, "O": 66, "Ta": 8}, "structure": {"method": "A learned potential's quench, last relaxed in r²SCAN+rVV10 by our DFT code.", "cubic_cell_side_angstrom": 10.806, "positions_angstrom": {"Al": [[10.18, 1.91, 5.7], [9.36, 1.79, 9.16], [2.55, 10.36, 8.45], [8.78, 6.25, 6.81]], "Hf": [[0.03, 6.89, 8.64], [0.95, 5.94, 5.69], [7.64, 0.67, 6.77], [0.01, 9.62, 6.48], [8.7, 6.1, 0.25], [2.9, 6.99, 0.47], [6.89, 1.2, 0.06], [2.56, 8.01, 3.53], [6.37, 8.91, 3.96], [0.54, 9.18, 0.06], [10.52, 1.32, 0.84], [6.2, 3.49, 2.61], [8.38, 5.66, 3.48], [4.74, 3.83, 10.47], [0.85, 0.13, 3.28], [1.28, 4.0, 10.35], [8.69, 9.34, 9.14]], "Mg": [[3.11, 0.9, 0.18], [5.68, 6.71, 1.79], [6.45, 6.06, 5.36], [3.39, 4.77, 2.55], [5.84, 6.91, 9.01], [1.1, 2.01, 7.78]], "O": [[9.64, 7.94, 10.53], [3.28, 5.36, 9.83], [1.86, 5.33, 1.2], [1.78, 6.38, 7.67], [6.06, 7.96, 5.86], [0.14, 7.69, 6.2], [7.18, 1.59, 2.54], [6.41, 5.09, 9.7], [6.6, 2.53, 6.93], [6.94, 10.71, 4.99], [8.48, 1.91, 5.2], [4.25, 8.99, 4.47], [4.37, 3.41, 3.68], [0.08, 3.49, 1.27], [10.09, 10.76, 10.1], [9.79, 6.16, 1.95], [5.52, 2.44, 0.96], [8.48, 6.68, 5.19], [5.95, 2.37, 9.4], [1.32, 9.35, 4.37], [3.83, 2.07, 6.19], [5.09, 10.73, 10.78], [5.62, 8.91, 2.08], [2.0, 8.49, 1.59], [1.83, 3.89, 3.43], [10.29, 5.37, 7.0], [8.79, 7.19, 8.28], [4.68, 3.85, 8.11], [1.38, 0.07, 7.27], [10.11, 4.64, 4.1], [7.22, 5.38, 7.05], [4.55, 6.53, 7.45], [7.68, 4.72, 1.7], [0.0, 8.95, 8.51], [6.7, 8.68, 9.17], [1.85, 3.75, 8.36], [8.14, 9.65, 3.16], [6.66, 6.93, 3.47], [9.95, 1.43, 2.86], [2.5, 1.12, 3.97], [2.83, 7.15, 5.44], [7.16, 7.26, 0.57], [1.18, 6.45, 3.66], [7.89, 0.64, 8.89], [7.65, 10.09, 0.31], [10.44, 5.36, 9.99], [8.68, 2.03, 0.13], [5.72, 0.16, 7.35], [1.6, 1.05, 1.5], [2.99, 2.94, 0.03], [3.55, 9.21, 7.62], [2.7, 4.61, 5.95], [3.76, 6.74, 2.44], [3.37, 1.13, 8.76], [6.98, 4.43, 4.24], [2.15, 10.13, 10.11], [8.83, 9.82, 7.06], [10.65, 10.1, 1.72], [0.98, 2.6, 5.72], [8.58, 3.43, 8.77], [4.69, 7.61, 10.59], [10.32, 0.23, 4.98], [1.41, 7.43, 10.09], [5.02, 4.83, 1.42], [9.85, 1.6, 7.4], [0.27, 2.28, 9.75]], "Ta": [[6.02, 9.1, 0.21], [6.95, 3.93, 8.22], [4.2, 8.13, 6.28], [0.41, 4.87, 2.56], [2.78, 2.74, 4.74], [4.84, 1.72, 7.72], [8.33, 0.63, 3.65], [3.14, 5.06, 7.78]]}}, "density": {"method": "The volume that VASP's r²SCAN+rVV10 gave after the learned potential's quench.", "known_error": "It was 4% from the measured density (root mean square) in 45 oxide glasses and dense films.", "g_per_cm3": 7.62}, "thermal_conductivity": {"method": "Calculated by the harmonic theory of Allen and Feldman, in r²SCAN+rVV10 without spin, by our plane-wave PAW DFT code. That relaxed the cell's atoms again at its volume, to 0.003 eV/Å, and found its force constants by perturbation theory, at 500 eV and Γ. They were interpolated to 4×4×4 wavevectors, with the long-ranged forces of the Born charges. A mode's diffusivity sums its couplings to the others by the heat flux, and we gave that sum's delta function a Gaussian's standard deviation of 1.2 meV, which is four spacings of the lower half of the modes. The modes have Bose–Einstein statistics, and the structure is frozen at every temperature. Anharmonicity, the long free paths of sound waves, any electrons' heat and a film's interfaces are left out.", "known_error": "It usually reads low, and it failed its check on films. For about 55 bulk oxide glasses at room temperature, it gave a median 0.8 of the measured value, and 0.65 to 1.1 for eight in ten. About a quarter of those were measured as diffusivities, which we multiplied by our own heat capacities. For 19 oxide and nitride films the median was 0.8 too, but that range was 0.5 to 1.6, and it predicted the changes between one laboratory's films no better than assuming none. In–Zn and In–Ga–Zn oxides read 0.45 to 0.75, and no oxide of Hf or Zr could be checked. Other temperatures are nearly unchecked, and the cold values can be much lower still, as Si₃N₄'s was at 100 K.", "at_300_k_w_per_m_k": 0.782, "along_x_y_and_z_at_300_k_w_per_m_k": [0.824, 0.751, 0.77], "by_temperature_w_per_m_k": {"100 K": 0.364, "150 K": 0.517, "200 K": 0.634, "250 K": 0.72, "300 K": 0.782, "400 K": 0.86, "500 K": 0.905, "600 K": 0.931}}, "dielectric_response": {"method": "Perturbation theory in r²SCAN+rVV10 by our DFT code, on a shifted 2×2×2 mesh, with the ions' part from the harmonic modes at Γ. One soft mode can dominate that part in a cell.", "known_error": "These weren't themselves checked against measurements. In 356 oxide cells both constants were a median 2% above those of a method in VASP, whose static constant erred by about 25% against measured oxides. That one was 1.6 to 1.8 times too high for five of nine films with much La or Zr, and only 0.4 to 0.6 of the four highest measured constants, those of Nb₂O₅, SrTa₂O₆, LaLuO₃ and a bismuth borate.", "electronic_dielectric_constant": 3.96, "static_dielectric_constant": 18.1, "mean_born_charges_e": {"Al": 3.05, "Hf": 4.9, "Mg": 2.2, "O": -2.35, "Ta": 5.78}}, "run_times": ["r²SCAN+rVV10 relaxation, perturbation theory with a field and Allen–Feldman sums in our DFT code (101 atoms): 886 s on 16 vCPUs (AMD EPYC)."]}